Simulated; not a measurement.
{"formula": "Rb3NaV2Br9", "space_group": "C2/m", "property": "refractive index and optical absorption", "method": {"name": "r²SCAN+U+rVV10 by independent particles, moved to HSE06's gap, without excitons, local fields, phonons or spin–orbit coupling", "program": "dft", "known_error": "Our tests don't cover a spectrum that fails its checks."}, "notes": ["HSE06 can hold up moments and open a false gap in a compound that is really a metal, as many with one d electron or a mixed valence are.", "The remaining notes are on the crystal's structure and ground state.", "In our tests on five chlorides and bromides, the gap in r²SCAN with a U was up to 1.5 eV too narrow.", "r²SCAN+U+rVV10 can choose the wrong magnetic order, or give one to a crystal that really has none.", "With a U, an order of the d orbitals can distort a crystal far more than it really does."], "caution": "Some of these results are doubtful; see the notes after them.", "structure": {"cell": {"a": 12.93, "b": 7.538, "c": 9.259, "beta": 90.49}, "sites": [["Rb", "2a", 0, 0, 0], ["Rb", "4i", 0.3325, 0, 0.342], ["Na", "2c", 0, 0, 0.5], ["V", "4i", 0.3349, 0, 0.8352], ["Br", "2b", 0, 0.5, 0], ["Br", "4e", 0.25, 0.25, 0], ["Br", "4i", 0.1729, 0, 0.6822], ["Br", "8j", 0.0863, 0.2589, 0.3203]], "relaxed_in": "r²SCAN+U+rVV10 (U = 1 eV on V)", "starting_structure": "a calculated one from the Alexandria database"}, "values": {"refractive_index_at_589_nm": null, "onset_of_direct_absorption_at_1_per_μm_eV": null}, "ground_state": {"method": "r²SCAN+U+rVV10", "program": "dft", "energy_above_hull_meV_per_atom": 47, "magnetic_order": "antiferromagnetic", "kind_of_order_is_decided_in_this_method": false}, "notes_on_the_results": {"notes": ["The unshifted direct gap is under 0.15 eV. The dipoles grow as one over that gap, and a shift doesn't shrink them, so the absorption near the edge can be far too high. So none of the figures in these notes is given as a value.", "Optical spectrum by independent particles, in the DFT code with r²SCAN+U+rVV10, without excitons, local fields, phonons or spin–orbit coupling. Every transition is moved up by 0.75 eV, which makes the least direct gap 0.84 eV, as in HSE06. That is also its band gap, to within 0.02 eV.", "The transition across r²SCAN+U+rVV10's least direct gap is weak: its Kane energy 2|p|²/m is 0.06 eV, as a mean over polarisations. No transition at that point up to 3.0 eV higher has a mean Kane energy of 1 eV. But absorption is strong just above that gap, from transitions at other k-points, so this one doesn't describe the edge, which is given no Kane energy.", "Averaged over polarisations, absorption reaches 1 per μm (10⁴ cm⁻¹) at 0.84 eV, which is 0.01 eV above the band gap of 0.83 eV, and 10 per μm at 0.84 eV. At 589 nm (2.10 eV) it is 1.6 per μm.", "The polarisations' onsets lie close together: their spread, from where one reaches 1 per μm to where all do, is 0.04 eV.", "Up to 8 eV, the mean ε₂, smoothed by 0.1 eV, has peaks of 14 at 0.9 eV, 0.77 at 2.3 eV, 1.6 at 4.9 eV and 2.8 at 6.1 eV.", "With the ions held, the mean permittivity is 6.27 in the static limit, for a long-wave index of 2.50 and a birefringence of 1.507. At 589 nm the mean refractive index is 1.82 (1.54 at 45° from c, 1.94 at 44° from a and 1.96 along b), with a birefringence of 0.419. That photon's energy lies above the direct gap, so the index there is the real part of a complex one, and can change fast with the wavelength. The mean index doesn't rise from 656 nm to 486, where it is 1.73 and 1.69, so it has no Abbe number.", "Sunlight (AM1.5G) offers 52.9 mA/cm² above the band gap of 0.83 eV, of which a film 500 nm thick on a mirror, with no reflection at its front, absorbs 32.2. With only the radiative loss of a perfect absorber with that gap, the film's efficiency would be 15.7%.", "The shift exceeds the gap that it corrects, so the strength of the absorption near the edge is uncertain. In a magnet one shift for all transitions is crude, and those within an ion's own shell, which colour many such crystals, are missing.", "The remaining notes are on the crystal's structure and ground state.", "The crystal's relaxation began in space group P-3m1 with 15 atoms in the primitive cell, and didn't keep that symmetry.", "The magnetic order is undecided, since a last start reached a state below the one that is given, and no other orders were tried there.", "Relaxed from bonds that are long and short in turn from ion to ion, which the starting structure's symmetry forbids, the crystal reaches a state with parallel spins that lies 3.8 meV per V below the state that is given. That shifts atoms by up to 0.42 Å, and the gain includes any tilts or other moves that come with it. So it would distort, and the values are the undistorted crystal's."]}, "run_times": {"this_property": ["HSE06 single point with band energies, 3 runs (30 atoms, 12 k-points, spin-polarised): from 2.1 min (bands at 5 k-points) to 2.9 min (bands at 7 k-points) on 32 vCPUs (Intel Xeon), summing to 7.5 min.", "PBEsol+U single point, 2 runs (30 atoms, 4 k-points, spin-polarised): 27 to 46 s each on 4 vCPUs (Intel Xeon).", "PBEsol+U search for the lowest filling of the orbitals (30 atoms, 4 k-points, spin-polarised, light settings): 11 min on 4 vCPUs (Intel Xeon).", "r²SCAN+U+rVV10 single point with independent-particle optics (30 atoms, 144 k-points, 302 bands, k·p interpolation between the k-points, spin-polarised): 9.8 min on 16 vCPUs (Intel Xeon).", "r²SCAN+U+rVV10 single point with independent-particle optics (30 atoms, 144 k-points, 1 k-point for the optics, 59 empty bands, spin-polarised): 2.6 min on 16 vCPUs (Intel Xeon).", "Together these used 8.2 vCPU-hours."]}}